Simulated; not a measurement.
{"formula": "MgB2", "space_group": "P6/mmm", "property": "relaxed structure and ground state", "method": {"name": "BEEF-vdW", "program": "VASP 6.6.1", "in_general": "The crystal is relaxed with density functional theory in VASP, a plane-wave PAW code, using BEEF-vdW, a nonlocal van der Waals functional that was trained on molecules, solids and surfaces, with spin. DFT starts from a learned potential's guess (PET-MAD or PET-OMat) where that lies near the starting structure, and from the starting structure too where the guess goes far. A few collinear magnetic orders are tried wherever a moment survives, and the relaxation keeps the starting symmetry unless such an order lowers it. All this is at 0 K, for perfectly ordered crystals, without zero-point energy, spin–orbit coupling or a Hubbard U. VASP gives the energies, forces and stresses, and our own optimiser moves the atoms and the cell, with the stress corrected for the finite cutoff."}, "structure": {"cell": {"a": 3.079, "c": 3.525}, "sites": [["Mg", "1a", 0, 0, 0], ["B", "2d", "1/3", "2/3", 0.5]], "relaxed_in": "BEEF-vdW", "starting_structure": "a measured one from the Crystallography Open Database", "before_relaxation": {"space_group": "P6/mmm", "cell": {"a": 3.085, "c": 3.523}, "sites": [["Mg", "1a", 0, 0, 0], ["B", "2d", "1/3", "2/3", 0.5]]}}, "values": {"volume_Å3_per_atom": 9.65, "density_g_per_cm3": 2.64, "formation_energy_eV_per_atom": -0.123, "band_gap_eV": 0.0, "magnetic_order": "none"}, "measured": ["Measured at an unlisted temperature: a = 3.085 Å and c = 3.523 Å (J. Appl. Chem. USSR, engl. trans. 44, 970, 1971; COD 1000026). The relaxed volume is 0.3% smaller."], "notes_on_the_results": {"notes": ["Relaxed MgB₂: space group P6/mmm, 3 atoms in the primitive cell, 9.65 Å³ per atom, 2.64 g/cm³", "Neighbours: Mg has 12 B at 2.50 Å and 6 Mg at 3.08 Å. B has 3 B at 1.78 Å and 6 Mg at 2.50 Å.", "Formation energy: −0.123 eV per atom, from hcp Mg (space group P6_3/mmc) and α-rhombohedral B (space group R-3m).", "Magnetism: no moments survive from a start with parallel spins.", "Band gap (BEEF-vdW): none, so it is a metal. The density of states at the Fermi level, averaged over about 0.1 eV, is 0.23 per eV per atom."]}, "run_times": {"this_calculation": ["VASP, BEEF-vdW single point (3 atoms, 180 k-points, spin-polarised, light settings): 16 s on 16 vCPUs (AMD EPYC).", "The learned potential PET-OMat, finite-difference Hessian to precondition DFT's relaxation, 2 runs (3 atoms): 7 to 9 s each on 4 vCPUs (AMD EPYC).", "VASP, BEEF-vdW relaxation, 2 runs (3 atoms): 32 s (900 k-points, 5 steps) and 76 s (4,335 k-points, 4 steps) on 16 vCPUs (AMD EPYC).", "VASP, BEEF-vdW single point with band energies (3 atoms, 1,859 k-points, bands at 288 k-points): 22 s on 16 vCPUs (AMD EPYC).", "Together these used 40 vCPU-minutes."]}}